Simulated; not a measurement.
{"formula": "KBaUCl6", "space_group": "P-31c", "property": "orbital make-up of the electronic states", "method": {"name": "r²SCAN+U (U = 1 eV on uranium), with Löwdin's projections of the states", "program": "dft", "known_error": "We haven't tested it with a U on an f shell, and without a U another choice of orbitals often changes a share by 10 to 60% of itself, and typically moves a centre by 0.1 eV, or by 0.3 for an early metal's d and 0.7 for a metal's p."}, "notes": ["The DFT code projects the states on free atoms' orbitals, made orthogonal by Löwdin's method, and our own script averages over energy, so counts and shares are approximate.", "A shell's centre is the mean energy of the middle 80% of its filled states, over all its element's atoms, and its marks are the means around their 10% and 90% points. Its count includes its share of the bonds, so a formally empty shell has one too.", "Energies are from the valence-band top, and states are counted down to −12 eV, or −17 for K 3p, Ba 5p, U 6d and Cl 3p. A shell may have gaps between its marks, so its centre is a mean and needn't be a level. Weight in a distant band can pull a mark far out, and the centre too.", "The U lowers the filled states of the shell that it acts on and raises the empty ones, so these figures depend on its size.", "In reality the 5f states of U are much changed by spin–orbit coupling and by correlation, which are left out, so their figures are only a rough guide.", "The shares of the highest filled and the lowest empty state are means over any states that are degenerate with them. Those within 0.3 eV can differ, since a flatter band nearby can outweigh that state.", "The rest of the states lies in shells that aren't named, such as most elements' outer s, or in no orbital, as between the atoms. Most metals' empty p shells aren't projected on, so their neighbours' counts and shares take in part of that weight.", "The empty d shell of Ba is projected on for the shares, and not for the counts.", "The d shells of Ba and U are wide enough to take in part of the neighbours' states, so their weight in the filled states can be too high.", "These states are calculated without spin–orbit coupling, which would split Ba 5p.", "The remaining notes are on the crystal's structure and ground state.", "The ground state's moments on uranium are the spins alone, without the orbital moments that spin–orbit coupling brings. The real moments on uranium, and their order, may be quite different, or they may vanish.", "In our tests on UO₂, CeO₂ and CeF₃, the gap in r²SCAN+U was about 1 to 3 eV too narrow (against the measured gaps in Chen and Kaltsoyannis, J. Phys. Chem. C 126, 11426, 2022; Lukens et al., Chemical Science, 2023; and Itoh et al., Journal of Luminescence, 2009).", "With spin–orbit coupling a gap in r²SCAN+U is usually too narrow, so it needn't be nearer the real one than the gap without.", "r²SCAN+U can choose the wrong magnetic order, or give one to a crystal that really has none."], "caution": "The crystal's structure or ground state is in some doubt; see the notes after the results.", "structure": {"cell": {"a": 7.757, "c": 12.423}, "sites": [["K", "2b", 0, 0, 0], ["Ba", "2c", "1/3", "2/3", 0.25], ["U", "2d", "2/3", "1/3", 0.25], ["Cl", "12i", 0.0294, 0.3699, 0.6283]], "relaxed_in": "r²SCAN+U (U = 1 eV on uranium)", "starting_structure": "a calculated one from the Alexandria database"}, "values": {"filled_shells": {"K 3p": {"electrons_per_atom": 6.0, "centre_eV": -14.24, "lower_mark_eV": -14.3, "upper_mark_eV": -14.2}, "Ba 5p": {"electrons_per_atom": 6.0, "centre_eV": -13.52, "lower_mark_eV": -14.1, "upper_mark_eV": -13.5}, "U 6d": {"electrons_per_atom": 1.6, "centre_eV": null, "lower_mark_eV": null, "upper_mark_eV": -4.1}, "U 5f": {"electrons_per_atom": 3.2, "centre_eV": -0.07, "lower_mark_eV": -2.1, "upper_mark_eV": 0.0}, "Cl 3p": {"electrons_per_atom": 5.6, "centre_eV": -4.02, "lower_mark_eV": -4.8, "upper_mark_eV": -3.4}}, "shares_within_0.3_eV_of_the_valence_band_top_percent": {"U 5f": 96, "Cl 3p": 4}, "shares_within_0.3_eV_of_the_conduction_band_bottom_percent": {"U 5f": 69, "U 6d": 12, "Ba 5d": 9, "Cl 3p": 4, "the rest": 5}, "shares_of_the_highest_filled_state_percent": {"U 5f": 95, "Cl 3p": 4}, "shares_of_the_lowest_empty_state_percent": {"U 6d": 37, "U 5f": 28, "Ba 5d": 23, "Cl 3p": 6, "the rest": 6}, "other_spins_edge_below_the_valence_band_top_eV": 3.23, "other_spins_edge_above_the_conduction_band_bottom_eV": 0.31, "top_and_bottom_have_opposite_spins": false}, "ground_state": {"method": "r²SCAN+U", "program": "dft", "energy_above_hull_meV_per_atom": 79, "magnetic_order": "ferromagnetic", "kind_of_order_is_decided_in_this_method": false}, "notes_on_the_results": {"notes": ["Part of U 6d lies far down, among the s bands, which pull its lower mark down to −16.3 eV, and can pull its centre too, which comes out at −6.64 eV, so neither is given as a value.", "The highest energy at which K 3p holds most of the states is −14.16 eV, and the next band begins 0.55 eV above that. The highest energy at which Ba 5p holds most of the states is −13.46 eV, and the next band begins 8.30 eV above that.", "The remaining notes are on the crystal's structure and ground state.", "The magnetic order is undecided, since the lowest states are too close to rank with confidence. The spins lie 7.7 Å or more apart and hardly couple, so they would be paramagnetic at all but the lowest temperatures.", "The gap depends on the order: in r²SCAN+U and on the same k-points, another state, with opposed spins and no net moment, has a gap that is 0.05 eV wider.", "The electrons with a U may settle in several states, and this is the lowest that a search found in this cell."]}, "run_times": {"this_property": ["r²SCAN+U single point with density of states, 2 runs (18 atoms, 48 k-points, 405-point k-mesh for the density of states, spin-polarised): 1.7 to 2.0 min each on 16 vCPUs (Intel Xeon).", "Of these, the runs added for the analysis of the shells (methods run: r²SCAN+U) used 32 vCPU-minutes.", "Of these, the runs added for the analysis of the band edges (methods run: r²SCAN+U) used 27 vCPU-minutes.", "A calculation may also rest on runs that weren't added for it."]}}